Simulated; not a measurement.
{"formula": "Y2V2Co15", "space_group": "R-3m", "property": "orbital make-up of the electronic states", "method": {"name": "r²SCAN, with Löwdin's projections of the states", "program": "our DFT code", "known_error": "In our tests on 61 crystals, our DFT code and VASP agreed within 0.05 eV on a centre and 1 point on a share nine times in ten, but another choice of orbitals often changes a share by 10 to 60% of itself, and typically moves a centre by 0.1 eV, or by 0.3 for an early metal's d and 0.7 for a metal's p."}, "notes": ["Our DFT code projects the states on free atoms' orbitals, made orthogonal by Löwdin's method, and our own script averages over energy, so counts and shares are approximate.", "A shell's centre is the mean energy of the middle 80% of its filled states, over all its element's atoms, and its marks are the means around their 10% and 90% points. Its count includes its share of the bonds, so a formally empty shell has one too.", "Energies are from the Fermi level, and states are counted down to −12 eV, or −17 for Y 4d and V 3d. A shell may have gaps between its marks, so its centre is a mean and needn't be a level. Weight in a distant band can pull a mark far out, and the centre too.", "Densities of states are of both spins, and are converged to about 5%, except beside narrow peaks and in dips. Those at the Fermi level are averaged over about 0.1 eV, so beside a steep edge they take in its tail.", "The rest of the states lies in shells that aren't named, such as most elements' outer s, or in no orbital, as between the atoms. Most metals' empty p shells aren't projected on, so their neighbours' counts and shares take in part of that weight.", "The d shell of Y is wide enough to take in part of the neighbours' states, so its weight in the filled states and at the Fermi level can be too high.", "The remaining notes are on the crystal's structure and ground state.", "r²SCAN puts the magnetic metals Cr, Fe and Co too low in energy beside many of their compounds, so one that has been made can seem unstable, most of all where that element is among its competing phases.", "r²SCAN can give a metal moments that are too large, or that the real one lacks, and can choose the wrong order."], "structure": {"cell": {"a": 8.315, "c": 12.138}, "sites": [["Y", "6c", 0, 0, 0.347], ["V", "6c", 0, 0, 0.0928], ["Co", "9d", 0.5, 0, 0.5], ["Co", "18f", 0.2918, 0, 0], ["Co", "18h", 0.1671, 0.8329, 0.1794]], "relaxed_in": "r²SCAN", "starting_structure": "a calculated one from the Alexandria database"}, "values": {"filled_shells": {"Y 4d": {"electrons_per_atom": 2.4, "centre_eV": -2.71, "lower_mark_eV": -5.3, "upper_mark_eV": -0.6}, "V 3d": {"electrons_per_atom": 4.0, "centre_eV": -2.04, "lower_mark_eV": -4.6, "upper_mark_eV": -0.3}, "Co 3d": {"electrons_per_atom": 7.8, "centre_eV": -2.8, "lower_mark_eV": -4.6, "upper_mark_eV": -1.0}}, "states_at_the_fermi_level_per_eV_per_atom": 0.69, "mean_states_per_eV_per_atom_in_ranges_from_the_fermi_level": {"−1.5 to 0 eV": 0.91, "−0.3 to 0 eV": 0.82, "0 to 0.3 eV": 0.97, "0 to 1.5 eV": 1.18}, "shares_at_the_fermi_level_percent": {"Co 3d": 73, "V 3d": 12, "Y 4d": 5, "the rest": 10}, "states_at_the_fermi_level_per_eV_per_atom_of_its_element": {"Y 4d": 0.36, "V 3d": 0.82, "Co 3d": 0.64}}, "ground_state": {"method": "r²SCAN", "program": "our DFT code", "energy_above_hull_meV_per_atom": 21, "magnetic_order": "ferrimagnetic"}, "notes_on_the_results": {"notes": ["Within 1.5 eV of the Fermi level the density of states, per eV and atom and averaged over about 0.1 eV, is highest (1.44) at +0.80 eV. Within 1.5 eV of the Fermi level it is lowest (0.69) at the Fermi level."]}, "run_times": {"this_property": ["Our DFT code, r²SCAN single point with density of states (19 atoms, 6×6×6 k-mesh, 11×11×11 k-mesh for the density of states, spin-polarised): 1.7 min on 16 vCPUs (AMD EPYC)."]}}